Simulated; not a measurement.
{"formula": "Ti5NbO12", "space_group": "C2/m", "property": "plasma frequency and Fermi velocity", "method": {"name": "r²SCAN+U (U = 1.4 eV on Ti)", "program": "The DFT code and BoltzTraP2 26.3.1", "known_error": "In our tests on 28 metals, its plasma frequencies missed the measured ones by 13% in the median and were mostly too high, most of all in the magnets Fe and FeSn, at 1.7 and 2.6 times the measured."}, "notes": ["BoltzTraP2 interpolated the bands from 794 irreducible k-points. The sums over the Fermi surface are at 300 K, without spin–orbit coupling. The plasma frequency is Drude's, unscreened. All electrons are taken to have one mean free path λ, which isn't calculated. Correlations that make electrons heavier are left out.", "These figures depend on the U, and this method can leave a real Mott insulator metallic.", "These are the figures of the magnetic order that is given, and can change much with that order.", "The remaining notes are on the crystal's structure and ground state.", "r²SCAN+U can choose the wrong magnetic order, or give one to a crystal that really has none."], "caution": "The crystal's structure or ground state is in some doubt; see the notes after the results.", "structure": {"cell": {"a": 8.862, "b": 6.575, "c": 7.19, "beta": 112.95}, "sites": [["Ti", "2a", 0, 0, 0], ["Ti", "4i", 0.3374, 0, 0.3284], ["Ti", "4i", 0.3376, 0, 0.8375], ["Nb", "2c", 0, 0, 0.5], ["O", "4g", 0, 0.3057, 0], ["O", "4i", 0.102, 0, 0.2952], ["O", "4i", 0.2306, 0, 0.0346], ["O", "4i", 0.434, 0, 0.6285], ["O", "8j", 0.168, 0.196, 0.6678]], "relaxed_in": "r²SCAN+U (U = 1.4 eV on Ti)", "starting_structure": "a calculated one from the Materials Project"}, "values": {"plasma_frequency_eV": 1.69, "rms_fermi_velocity_1e5_m_per_s": 1.99, "resistivity_times_mean_free_path_1e-16_ohm_m2": 37.5, "lowest_plasma_frequency_eV": 1.51, "highest_plasma_frequency_eV": 1.79, "resistivity_times_mean_free_path_along_best_axis_1e-16_ohm_m2": 32.9, "resistivity_times_mean_free_path_along_worst_axis_1e-16_ohm_m2": 47.0, "spin_polarisation_of_current_percent": 99}, "ground_state": {"method": "r²SCAN+U", "program": "dft", "energy_above_hull_meV_per_atom": 13, "magnetic_order": "ferromagnetic"}, "notes_on_the_results": {"notes": ["The plasma frequency is 1.79 eV along b, 1.75 at 7° from [101] and 1.51 at 6° from [10−1], with a root mean square of 1.69.", "The resistivity times λ is 32.9 × 10⁻¹⁶ Ω m² at 2° from [101], 35.3 along b and 47.0 at 11° from [10−1], with a harmonic mean of 37.5.", "The mean plasma frequency is 1.68 eV for the majority spin and 0.14 eV for the minority spin, which add in squares. In these sums the two spins have 0.29 and 0.01 states per eV and atom, with root-mean-square velocities of 2.00 and 1.27 × 10⁵ m/s. With one relaxation time, the current's spin polarisation is 99%, in favour of the majority spin.", "The remaining notes are on the crystal's structure and ground state.", "The ground state's Fermi level lies about 0.3 eV above a gap of about 2.3 eV, with 1 electron between them for every 18 atoms.", "The crystal comes out as a metal with its U, which suits insulators: a U favours moments, and an order of charges or orbitals that would open a gap can be missed."]}, "run_times": {"this_property": ["r²SCAN+U single point with band energies, 5 runs (18 atoms, 432 k-points, spin-polarised): from 34 s (bands at 112 k-points) to 84 s (bands at 320 k-points) on 16 vCPUs (AMD EPYC), summing to 4.6 min.", "BoltzTraP2, band interpolation and Boltzmann transport, 3 runs (18 atoms): from 7 s (10 bands, 112 irreducible k-points) to 9 s (11 bands, 794 irreducible k-points) on 4 vCPUs (AMD EPYC), summing to 23 s.", "Together these used 76 vCPU-minutes."]}}